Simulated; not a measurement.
{"formula": "La2NiSiI2", "space_group": "P3m1", "property": "spin–orbit splittings at the band edges", "method": {"name": "r²SCAN with spin–orbit coupling", "program": "dft", "known_error": "In our tests on 11 semiconductors with no atom heavier than tellurium, r²SCAN's split-off energies were typically 5% under the measured ones (in Carrier and Wei, arXiv:cond-mat/0403409), while its gaps are usually too narrow, and its spin splittings have had only one test against measurement (Sakano et al., arXiv:1205.3005)."}, "notes": ["The bands, and so the gap, were made self-consistent with spin–orbit coupling, with no atom moved.", "Coordinates of k are in the reciprocal axes of the conventional cell."], "caution": "Some of these results are doubtful; see the notes after them.", "structure": {"cell": {"a": 4.246, "c": 11.594}, "sites": [["La", "1a", 0, 0, 0], ["La", "1a", 0, 0, 0.3251], ["Ni", "1b", "1/3", "2/3", 0.1577], ["Si", "1c", "2/3", "1/3", 0.1661], ["I", "1b", "1/3", "2/3", 0.5142], ["I", "1c", "2/3", "1/3", 0.8075]], "relaxed_in": "r²SCAN+rVV10", "starting_structure": "a calculated one from the Open Quantum Materials Database"}, "values": {"r²SCAN_gap_without_the_coupling_eV": 0.3, "r²SCAN_gap_with_the_coupling_eV": 0.28, "valence_top_at": "A", "conduction_bottom_at": "near k = (0.39, 0.05, 0.08)", "valence_spin_splitting_meV": 0, "valence_spin_splitting_coefficient_α_eV_Å": 0.08, "conduction_spin_splitting_meV": 17, "conduction_spin_splitting_coefficient_α_eV_Å": 0.15}, "ground_state": {"method": "r²SCAN+rVV10", "program": "dft", "energy_above_hull_meV_per_atom": 0, "magnetic_order": "none"}, "notes_on_the_results": {"notes": ["r²SCAN's gap with the coupling, 0.28 eV, is well under HSE06's with spin–orbit coupling, 0.50, which can make the spin splittings many times too large.", "Without the coupling, neither edge is a threefold level that lies clear of the other bands, so no split-off energy is given.", "Spins at the valence edge: the band's two branches lie within 1 meV of each other. Near A they part by 2αk, with a linear coefficient α of 0.08 eV Å across [0 0 1] and next to nothing along it. The two branches carry next to no spin.", "Spins at the conduction edge: the band's two branches lie 17 meV apart. The edge lies 0.176 Å⁻¹ from M, where time reversal makes them meet, and 6.5 meV lower than the band there. Near M they part by 2αk, with a linear coefficient α of 0.15 eV Å along [0 1 0] and next to nothing across it. The edge's offset is partly in a direction with less splitting, and parts the levels only as 0.080 Å⁻¹ would at the largest α. The spins keep mostly to one axis, along [2 1 −3]. Their component along it makes up 94% of their squared length, with each direction of k weighted by its splitting squared. The points that are equivalent to it, or nearly, have other axes, and over them all the share is 90%. Rashba's pattern makes up 73% of the spins' squared length, with the same weights.", "The remaining notes are on the crystal's structure and ground state.", "In r²SCAN+rVV10, a gap as narrow as this crystal's is often half the real one, or less."]}, "run_times": {"this_property": ["r²SCAN single point, 2 runs (6 atoms): 9 s (54 k-points) and 14 s (243 k-points) on 4 vCPUs (Intel Xeon).", "r²SCAN single point with band energies, 2 runs (6 atoms, 144 k-points): 19 s (bands at 32 k-points) and 37 s (bands at 124 k-points) on 4 vCPUs (Intel Xeon).", "r²SCAN+SOC single point with band energies (6 atoms, 144 k-points, with a search for the band edges over many further k-points): 19 s on 16 vCPUs (Intel Xeon).", "Together these used 10 vCPU-minutes."]}}